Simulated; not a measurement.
{"formula": "PbSnPoSe", "space_group": "R3m", "property": "Mössbauer parameters", "of": {"nucleus": "119Sn"}, "method": {"name": "r²SCAN+rVV10", "program": "dft", "known_error": "In our tests its isomer shifts missed 27 measured ones by 0.12 mm/s on average, and its splittings were typically a quarter off, and too large for tin(II)."}, "notes": ["The parameters are for atoms at rest. Velocities are for the γ ray of 23.87 keV. The splitting has the sign of eQVzz, for the excited level's tabulated quadrupole moment Q of −132 mb (Stone, IAEA, INDC(NDS)-0833, 2021).", "The isomer shift is against CaSnO₃ or SnO₂, from the density at the nucleus by a straight line that is fitted to the measured shifts of 27 sites. How well it ranks similar crystals hasn't been tested.", "Spin–orbit coupling is left out, which can move the gradients at and beside Pb, Sn and Po. In our tests it moved some heavy elements' by next to nothing, and Bi's in Bi₂Se₃ by over half.", "The remaining notes are on the crystal's structure and ground state.", "Rough estimates, from structures that learned potentials relaxed, put some other structures of this formula higher, and DFT didn't calculate them.", "Nearly all the compounds of Po from which the hull is built are copies of like elements' compounds, so a missing competing phase is likelier than usual.", "Without spin–orbit coupling, the gap in r²SCAN+rVV10 of a compound of Pb, Bi or Po can be far wider than the real one, as it is in PbTe and Bi₂Te₃.", "With spin–orbit coupling a gap in r²SCAN+rVV10 is usually too narrow, so it needn't be nearer the real one than the gap without."], "structure": {"cell": {"a": 4.458, "c": 21.976}, "sites": [["Pb", "3a", 0, 0, 0], ["Sn", "3a", 0, 0, 0.4841], ["Po", "3a", 0, 0, 0.2336], ["Se", "3a", 0, 0, 0.7377]], "relaxed_in": "r²SCAN+rVV10", "starting_structure": "a guess, made by putting other elements into another crystal's structure, with its cell estimated from like compounds, by learned potentials and a fit to DFT's volumes"}, "values": {"sites": {"Sn": {"isomer_shift_mm_per_s": 3.58, "quadrupole_splitting_mm_per_s": 0.05, "Vzz_1e21_V_per_m2": -0.65, "asymmetry": 0, "Vzz_axis": "along c"}}}, "ground_state": {"method": "r²SCAN+rVV10", "program": "dft", "energy_above_hull_meV_per_atom": 36, "magnetic_order": "none"}, "notes_on_the_results": {"notes": ["By Löwdin's projections, Sn's valence shell holds 1.89 s and 1.88 p electrons, of which the p orbital along the axis of Vzz holds 0.63 electrons, and the two across it 0.62 each on average. These counts move charge from anions to cations, so they compare only between sites with like neighbours, and to about 0.03 electron. In our tests an imbalance of under 0.2 electron followed the gradient poorly. In a few test crystals an s electron was worth about +3.6 mm/s of shift, and a p electron −0.4."]}, "run_times": {"this_property": ["r²SCAN+rVV10 single point with electric field gradients (4 atoms, 338 k-points): 21 s on 4 vCPUs (Intel Xeon).", "r²SCAN+rVV10 single point (4 atoms, 338 k-points): 25 s on 4 vCPUs (Intel Xeon).", "Together these used 3.1 vCPU-minutes."]}}